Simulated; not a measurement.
{"formula": "Ag2ScAlTe4", "space_group": "I-4", "property": "Raman spectrum", "method": {"name": "harmonic modes at Γ, from force constants by displacements in r²SCAN+rVV10, and Born charges and Raman tensors by perturbation theory in r²SCAN, with Placzek's formula for a powder's areas at 532 nm and 300 K, off resonance", "program": "The DFT code, with our own scripts for the modes, their symmetries and their areas", "known_error": "In our tests on 40 insulators, half of 110 measured Raman lines were met within 1.4%, and nine in ten within 7%; the line of largest area was the one that is measured strongest in 8 of 10 crystals (whose spectra we took from memory), and no efficiency was set against a measured one."}, "notes": ["Strongest means of largest area. Widths aren't calculated, and a narrow line may stand taller.", "Only a few kinds of bond are examined in naming a mode's motion, so it may also stretch others.", "Stability away from Γ wasn't calculated.", "The values leave out spin–orbit coupling.", "The remaining notes are on the crystal's structure and ground state.", "r²SCAN+rVV10 puts Cu's and Ag's filled d levels too high, so such a compound's gap is typically 0.6 to 1.1 eV too narrow, and can close."], "caution": "Some of these results are doubtful; see the notes after them.", "values": {"lines_allowed_by_symmetry": 15, "strongest_line_cm-1": 125, "strongest_line_percent_of_area": 43, "strongest_line_efficiency_1e-9_per_cm_per_sr": 2600, "total_efficiency_1e-9_per_cm_per_sr": 6000, "lines": [{"frequency_cm-1": 26, "symmetry": "E", "area_percent_of_strongest": null, "kinetic_energy_and_motion": "Ag 52%, Te 45%"}, {"frequency_cm-1": 46, "symmetry": "B", "area_percent_of_strongest": null, "kinetic_energy_and_motion": "Ag 47%, Te 43%"}, {"frequency_cm-1": 51, "symmetry": "B", "area_percent_of_strongest": 9, "kinetic_energy_and_motion": "Ag 47%, Te 44%"}, {"frequency_cm-1": 60, "symmetry": "E", "area_percent_of_strongest": 26, "kinetic_energy_and_motion": "Te 62%, Ag 23%"}, {"frequency_cm-1": 111, "symmetry": "E", "area_percent_of_strongest": 9, "kinetic_energy_and_motion": "Ag 59%, Te 38%; stretches Ag–Te"}, {"frequency_cm-1": 116, "symmetry": "A", "area_percent_of_strongest": 1, "kinetic_energy_and_motion": "Te 100%; stretches Ag–Te"}, {"frequency_cm-1": 121, "symmetry": "B", "area_percent_of_strongest": 8, "kinetic_energy_and_motion": "Te 60%, Ag 37%; stretches Ag–Te"}, {"frequency_cm-1": 125, "symmetry": "A", "area_percent_of_strongest": 100, "kinetic_energy_and_motion": "Te 100%"}, {"frequency_cm-1": 131, "symmetry": "E", "area_percent_of_strongest": 19, "kinetic_energy_and_motion": "Te 60%, Ag 40%; stretches Ag–Te"}, {"frequency_cm-1": 131, "symmetry": "B", "area_percent_of_strongest": 9, "kinetic_energy_and_motion": "Te 56%, Ag 42%; stretches Ag–Te"}, {"frequency_cm-1": 147, "symmetry": "A", "area_percent_of_strongest": "<1", "kinetic_energy_and_motion": "Te 100%"}, {"frequency_cm-1": 237, "symmetry": "E", "area_percent_of_strongest": 39, "kinetic_energy_and_motion": "Sc 78%, Te 21%"}, {"frequency_cm-1": 245, "symmetry": "B", "area_percent_of_strongest": 10, "kinetic_energy_and_motion": "Sc 76%, Te 22%"}, {"frequency_cm-1": 298, "symmetry": "E", "area_percent_of_strongest": 1, "kinetic_energy_and_motion": "Al 88%; stretches Al–Te"}, {"frequency_cm-1": 303, "symmetry": "B", "area_percent_of_strongest": 1, "kinetic_energy_and_motion": "Al 86%; stretches Al–Te"}], "optical_modes_by_where_symmetry_allows_them": {"Raman": "3A", "Raman and infrared": "6B + 6E"}, "mean_electronic_permittivity": 7.71}, "structure": {"cell": {"a": 6.351, "c": 12.629}, "sites": [["Ag", "2a", 0, 0, 0], ["Ag", "2c", 0, 0.5, 0.25], ["Sc", "2b", 0, 0, 0.5], ["Al", "2d", 0, 0.5, 0.75], ["Te", "8g", 0.2386, 0.2623, 0.63]], "relaxed_in": "r²SCAN+rVV10", "starting_structure": "a calculated one from the Alexandria database"}, "ground_state": {"method": "r²SCAN+rVV10", "program": "dft", "energy_above_hull_meV_per_atom": 100, "magnetic_order": "none"}, "notes_on_the_results": {"notes": ["Its lines under 50 cm⁻¹ aren't counted among the strongest, in the shares or in the efficiencies. They lie close to the laser's own line, and their areas go nearly as the inverse square of an unsure frequency. As calculated, and in percent of the strongest line above 50 cm⁻¹, those areas are 4 at 26 and 4 at 46 cm⁻¹.", "In the vibration at 125 cm⁻¹, with the largest move of an atom taken as 0.1 Å, the first-order changes of length include +0.05 Å for Al–Te (2.62 Å long), −0.06 Å for Ag–Te (2.78 to 2.80 Å long) and +0.06 Å for Sc–Te (2.79 Å long).", "For the three strongest lines above 50 cm⁻¹, the sites with at least 15% of the kinetic energy are: Te (100%) in the A line at 125 cm⁻¹; Sc (78%) and Te (21%) in the E line at 237 cm⁻¹; Te (62%) and Ag1 (19%) in the E line at 60 cm⁻¹. An element's sites are numbered in the structure's order.", "With a least direct gap of only 1.93 eV in r²SCAN+rVV10, the Raman strengths are rough, and in our test a gap of 1.2 eV gave ZnO the wrong strongest line. They grow fast as a gap narrows, so any error in the gap shows in them, and a laser of 2.33 eV that is near the real gap, or above it, gives other strengths, by resonance.", "Polar modes are given at their transverse frequencies, with only the Raman area that is scattered within about 15 cm⁻¹ of those. Their longitudinal and oblique waves scatter at other frequencies, up to 316 cm⁻¹, and are left out of the lines, the total and the shares."]}, "run_times": {"this_property": ["r²SCAN+rVV10 finite-difference Γ-point phonons with their ground state (8 atoms, 75 k-points): 91 s on 16 vCPUs (Intel Xeon).", "r²SCAN DFPT permittivity and Born charges with their ground state (8 atoms, 75 k-points, further k-points of its own for the field's response): 23 s on 16 vCPUs (Intel Xeon).", "r²SCAN DFPT Raman tensors and χ⁽²⁾ with their ground state (8 atoms, 4×4×4 k-mesh, 6×6×6 k-mesh for the density and further k-points of its own for the field's response): 11 min on 16 vCPUs (Intel Xeon).", "Together these used 3.4 vCPU-hours."]}}